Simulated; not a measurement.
{"formula": "WMoSe4", "space_group": "P-6m2", "property": "point defect", "of": {"defect": "N on Se's site", "site": ["Se", "2h", "1/3", "2/3", 0.1269]}, "method": {"name": "HSE06 supercell at one k-point, with the atoms held where r²SCAN+rVV10 left them after a search in PBEsol, and corrected for its size", "program": "VASP 6.6.1, with our DFT code for the band gap and the permittivities, and pydefect 0.10.1 for the correction", "known_error": "Only two deep acceptors' levels were checked, which were 0.06 and 0.13 eV deeper than measured."}, "notes": ["Charges from +1 to −1 were calculated, in a supercell of 54 atoms whose images lie 9.9 Å apart. There, at one mean-value k-point, away from Γ, VASP relaxed seven defect structures with PBEsol, and then, with r²SCAN+rVV10, the best at each charge that the defect held. A relaxation stops, often at its first step in the second functional, once it is predicted to gain under 4 meV more in the first or 8 meV in the second, and that gain is counted. One that runs out of steps may have up to 50 meV left. The size correction (after Kumagai and Oba) uses a static permittivity of 6.6 to 15.5 by axis. Of two sites it is on the one that is lowest at a charge of −1, by 0.14 eV in PBEsol. Its other charges were started only there, and on another site its levels may differ.", "Only the nearest neighbours are listed, so longer bonds may be left out."], "caution": "Some of these results are doubtful; see the notes after them.", "structure": {"cell": {"a": 3.302, "c": 13.122}, "sites": [["W", "1a", 0, 0, 0], ["Mo", "1d", "1/3", "2/3", 0.5], ["Se", "2g", 0, 0, 0.3736], ["Se", "2h", "1/3", "2/3", 0.1269]], "relaxed_in": "r²SCAN+rVV10", "starting_structure": "a calculated one from the Alexandria database"}, "values": {"host_band_gap_eV": 1.42, "stable_charges": [0, -1], "transition_levels": [{"charges": "0/-1", "above_valence_band_eV": null, "below_conduction_band_eV": null}]}, "ground_state": {"method": "r²SCAN+rVV10", "program": "our DFT code", "energy_above_hull_meV_per_atom": 1, "magnetic_order": "none"}, "notes_on_the_results": {"notes": ["VASP then ran HSE06 on two of the defect's structures and on the perfect cell, with the atoms held. Those are the states that were stable in r²SCAN or might become so, and the hybrid hasn't tested any other charge. The valence-band top is the perfect cell's highest level, moved by r²SCAN's step from its k-point to the true top, and the gap of 1.4 eV is HSE06's by our DFT code. These values leave out spin–orbit coupling, which narrows the ground state's gap by 0.06 eV.", "A carrier that is widely spread in r²SCAN isn't shown to be localised in the hybrid. In so small a cell its exchange with itself and the size correction then make its level too deep, so that isn't settled. In our tests such acceptors came out 0.15 to 0.35 eV deeper than measured.", "As the Fermi level rises through the gap, the defect's charge goes from 0 to −1. (0/−1) isn't settled, and came out 0.70 eV above the valence-band top and 0.72 eV below the conduction-band bottom. No positive state was found to be stable in the gap.", "Counting from the valence-band top, the study from r²SCAN+rVV10's energies, in the same gap, has (0/−1) at 0.43 eV.", "At a charge of −1, it has 3 W at 2.02 Å, where Se had 3 W at 2.53 Å, and lies 0.7 Å off the site. At a charge of 0, with one unpaired electron and 61% of the atoms' spin on two W and one N, it has 3 W at 2.01 Å, where Se had 3 W at 2.53 Å, and lies 0.7 Å off the site.", "The remaining notes are on the crystal's structure and ground state.", "At its size, the gap in r²SCAN+rVV10 is typically 20 to 40% too narrow, by our tests, and can be under half the real one."]}, "run_times": {"this_property": ["Our DFT code, r²SCAN single point, 2 runs (6 atoms): 7 s (98 k-points) and 10 s (363 k-points) on 4 vCPUs (AMD EPYC).", "Our DFT code, r²SCAN single point with band energies, 3 runs (6 atoms): from 7 s (98 k-points, bands at 70 k-points) to 16 s (98 k-points, bands at 18 k-points) on 4 vCPUs, summing to 30 s.", "Our DFT code, HSE06 single point with band energies (6 atoms, 128 k-points, bands at 2 k-points): 35 s on 16 vCPUs (AMD EPYC).", "Our DFT code, r²SCAN DFPT Γ-point phonons, permittivity and Born charges with their ground state (6 atoms, 300 k-points, further k-points of its own for the field's response): 34 s on 16 vCPUs (AMD EPYC).", "pydefect, finite-size charge corrections, 7 runs: 2 to 3 s each on 4 vCPUs (AMD EPYC), summing to 18 s.", "Its runs, timed or not, include those on the perfect crystal, and the semilocal search for the defect's structures."]}}